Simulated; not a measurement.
{"reaction": "[Cu(H₂O)₆]²⁺ + C₃H₃N₂⁻ ⇌ [Cu(C₃H₄N₂)(OH)(H₂O)₃]⁺ + 2 H₂O", "what": "Binding of C₃H₃N₂⁻, to give Cu(II) with 1 × pyrazole, at a net charge of +1", "ligand": {"name": "pyrazole", "as_a_neutral_molecule": "C₃H₄N₂", "SMILES_without_its_movable_protons,_and_with_its_donors_numbered": "c1cc[n-:1][n:2]1"}, "about": "An equilibrium in water at 25 °C and infinite dilution, of the sort that decides what wet etches, cleans and polishes dissolve and keep in solution. A complex here has one central atom, and is given in its lowest form found, with whatever number of bound waters that has. Ions and ligands are crossed to fill series, so many of these species would really precipitate, polymerise or react further, or form too slowly to be seen, and none of that is considered.", "series": ["Binding of C₃H₃N₂⁻, to give M(II) with 1 × pyrazole, at a net charge of +1", "Binding of L, with a charge of −1, to give Cu(II) with 1 × L, at a net charge of +1", "Binding of C₃H₃N₂⁻, to give Cu(II) with n × pyrazole, at a net charge of +2 − n"], "method": {"solvent": "There are two models of the water, both inside a continuum. The fuller one gives each solute 12 explicit outer waters, beyond any that are bound to its centre. The other has no outer waters. The continuum has no hydrogen bonds, and hydrates small or highly charged ions too weakly, so without outer waters a reaction that neutralises charge is often too favourable by many powers of ten.", "structures": "The learned potential OrbMol-v2, with a cheap continuum and corrections from DFT, searched the number of bound waters, the donors, the protons' places, the shape and the conformation. The lowest forms were then relaxed in B3LYP-D4 by PySCF, in C-PCM water with SMD's radii, with def2-SVP on H to F, def2-TZVP on heavier atoms (less the main groups' f functions), and diffuse functions on N, chalcogens and halogens. They were ranked by their free energy in ωB97M-V, the main method, less 8 kJ/mol for each bound water, which is our estimate of its gain from outer waters. The lowest was given outer waters, as were any close second and any likely form with one or two more bound waters, which may last only among outer ones. The lowest of those was then taken, by that method and the potential's vibrations, or by DFT's own where those were in doubt. It's used in every method. The model with no outer waters uses the form from which that cluster was begun, which needn't be its own lowest. Except under its clusters, a species is described below as it is with no outer waters.", "outer_waters": "The learned potential searched about 250 arrangements of the outer waters on that form, and B3LYP-D4 relaxed the whole of the likeliest cluster in which the solute keeps its protons and ligands. Its vibrations are from one-sided differences of DFT's forces, less the potential's estimate of their anharmonic error. A solute X has the chemical potential of X(H₂O)₁₂, less that of (H₂O)₁₂ at a twelfth of the liquid's concentration. One minimum so stands for the liquid's many arrangements. Bound waters may come off as it relaxes, which leaves more than 12 outer ones, and those further ones are subtracted at water's own chemical potential. The solute's conformation isn't searched again among the waters, so it may keep an inner hydrogen bond that they would really open. A free ligand, or an ion with only water's ligands, usually has the mean of two or three independent searches. Any CCSD(T) value with outer waters is ωB97M-V's, plus what CCSD(T) changes in the reaction without them, in which each proton is for this counted as H₃O⁺ less H₂O. There is none if a species has another form among the waters.", "free_energies": "All methods share the terms for nuclear motion: a rigid rotor with B3LYP-D4's unscaled harmonic vibrations, from differences of its forces, with Grimme's free-rotor entropy for modes under about 100 cm⁻¹. Small imaginary wavenumbers, which waters' nearly free turns often give, count as real. The terms include the spin's multiplicity and the symmetry number, which for a complex and its clusters is that of its donors on the nearest ideal polyhedron, halved if it's chiral and its ligand isn't. A linear complex has the whole molecule's, if that is larger. Other forms, conformers and orbital degeneracy aren't counted. Solutes are at 1 mol/L, and water is the pure liquid.", "energies": "Final energies are single points by PySCF, in the def2-TZVPD basis with density fitting, in SMD's continuum of water at 25 °C, with SMD18's radii for Br and I and at least 2 Å for each metal. Elements past Kr have def2's scalar-relativistic core potentials, and there is no other relativity, no spin–orbit coupling and no counterpoise correction. The second continuum is C-PCM, with 1.2 times the van der Waals radii (1.32 Å for H, and at least 2.4 Å for metals) and no surface tensions. The values in a vacuum are on the same structures. There most ions with two or more negative charges don't bind their last electrons, which only the basis holds in. Open shells are unrestricted. Several fillings of the centre's open shell were tried where its levels lie close.", "water": "With outer waters, a water molecule's chemical potential is the step from (H₂O)₁₂ to (H₂O)₁₃, by the means of about 16 searches of each. Without them, it's that of one molecule in the continuum, at 55.34 mol/L.", "properties": "Charges, spins and Wiberg's bond orders are of ωB97M-V's orbitals in SMD, in intrinsic atomic orbitals that are built on the free atoms' Hartree–Fock orbitals. The frontier levels are that calculation's too, where the lowest empty one is often a diffuse state, and the dipole is about the centre of mass.", "tests": "Of 464 species that were searched again with twice the starts, 13 came out over 14 kJ/mol lower with outer waters, which is 2.5 powers of ten in a constant, and 13 as much higher. The largest fall was 25 kJ/mol. Of 925 searches of outer waters on ions that had several, 1 ended over 25 kJ/mol above their middle one, or the lower of two. Such a stray is left out, but wouldn't be noticed in a complex with a ligand, which nearly always has only one. In 189 reactions with no outer waters, ωB97M-V/def2-QZVPPD was 2.9 kJ/mol from the main method on average (4.2% of their free energies' mean size). In 189 reactions with no outer waters, ωB97M-V by Psi4 was 0.9 kJ/mol from the main method on average (1.3% of their free energies' mean size).", "runs": "The runs below include those on rival forms, whose warnings needn't apply to the forms that are used."}, "results": [{"model": "with 12 outer waters", "equation": "[Cu(H₂O)₆]²⁺ + C₃H₃N₂⁻ ⇌ [Cu(C₃H₄N₂)(OH)(H₂O)₃]⁺ + 2 H₂O", "known_error": "Against 553 binding constants that were measured, or follow from measured constants, ωB97M-V's values with 12 outer waters were 2.5 powers of ten off on average (50% of their mean size), with a mean error of +1.8. The other methods' average misses were: PBE0-D3(BJ) 3.3, r²SCAN-D4 2.9, CCSD(T) 2.5 (on 131). Between like-charged cases that differ only in the ion or the ligand, the 2741 changes were off by 67% of their measured mean size, and 92% of the 1754 of a power of ten or more had the right sign. Within one oxidation state, the 2708 changes were off by 67% of their measured mean size, and 92% of the 1736 of a power of ten or more had the right sign. The check of ωB97M-V, whose marks were 2 powers of ten, 50% and 85%, was missed. For the 270 with a ligand that we class, like this one, as binding by one donor, the mean error was +0.3, with a standard deviation of 1.9. For the 137 with this case's charges, the mean error was +1.3, with a standard deviation of 2.0. For the 59 with this ion, the mean error was +2.8, with a standard deviation of 2.0. Too few have this ligand to give an error for those.", "scatter": "Independent searches of one solute's outer waters scatter by about 6 kJ/mol, which here is a standard deviation of about 1.3 in the value.", "log₁₀ K of binding": {"ωB97M-V": 12.8, "PBE0-D3(BJ)": 13.4, "r²SCAN-D4": 13.0}, "agreement": "The 3 methods agree in sign, and span 0.6, or 5% of ωB97M-V's value. They share the structures and the model of the water, whose errors aren't in that spread."}, {"model": "with no outer waters", "equation": "[Cu(H₂O)₆]²⁺ + C₃H₃N₂⁻ ⇌ [Cu(C₃H₄N₂)(OH)(H₂O)₃]⁺ + 2 H₂O", "known_error": "Against 553 binding constants that were measured, or follow from measured constants, ωB97M-V's values with no outer waters were 9.3 powers of ten off on average (185% of their mean size), with a mean error of +9.3. The other methods' average misses were: PBE0-D3(BJ) 10.0, r²SCAN-D4 10.1, LC-ωPBE-D3(BJ) 10.4, CCSD(T) 9.1 (on 188). Between like-charged cases that differ only in the ion or the ligand, the 2741 changes were off by 121% of their measured mean size, and 93% of the 1754 of a power of ten or more had the right sign. Within one oxidation state, the 2708 changes were off by 120% of their measured mean size, and 93% of the 1736 of a power of ten or more had the right sign. The check of ωB97M-V, whose marks were 2 powers of ten, 50% and 85%, was missed. For the 270 with a ligand that we class, like this one, as binding by one donor, the mean error was +6.9, with a standard deviation of 5.1. For the 137 with this case's charges, the mean error was +7.7, with a standard deviation of 4.2. For the 59 with this ion, the mean error was +9.6, with a standard deviation of 5.4. Too few have this ligand to give an error for those.", "log₁₀ K of binding": {"ωB97M-V": 18.5, "PBE0-D3(BJ)": 20.1, "r²SCAN-D4": 20.8, "LC-ωPBE-D3(BJ)": 22.3}, "agreement": "The 4 methods agree in sign, and span 3.8, or 21% of ωB97M-V's value. They share the structures and the model of the water, whose errors aren't in that spread.", "in_another_continuum": {"ωB97M-V in C-PCM": 20.7}}], "free_energy's_parts_kJ_per_mol": {"ωB97M-V energy in a vacuum": -923.7, "ωB97M-V SMD solvation": 827.7, "B3LYP-D4 nuclear motion, with spin and symmetry": -9.7, "total with no outer waters": -105.6, "ωB97M-V change to the model with outer waters": 32.5, "total with 12 outer waters": -73.1}, "species": [{"species": "[Cu(H₂O)₆]²⁺", "spin": "doublet", "spins_tried": ["doublet"], "ωB97M-V_⟨S²⟩": 0.751, "coordination_number": 6, "shape": "octahedral", "bonds_to_the_centre": [{"donor": "H₂O", "B3LYP-D4_lengths_Å": [2.022, 2.025, 2.027, 2.028, 2.302, 2.309], "ωB97M-V_bond_orders": [0.18, 0.18, 0.18, 0.18, 0.07, 0.07]}], "ωB97M-V_charges_e": {"Cu": 1.49, "H₂O, on average": 0.09}, "ωB97M-V_spin_on_the_centre": 0.81, "most_positive_proton": {"on": "O", "ωB97M-V_charge_e": 0.442, "B3LYP-D4_bond_length_Å": 0.973}, "ωB97M-V_levels_eV": {"highest filled": -11.1, "lowest empty": -1.126}, "ωB97M-V_dipole_D": 3.8, "ωB97M-V_SMD_solvation_energy_kJ_per_mol": -919.8, "B3LYP-D4_zero_point_energy_kJ_per_mol": 385.2, "B3LYP-D4_symmetric_stretch_of_the_bonds_to_the_centre_cm⁻¹": 373, "symmetry_number": 24, "searched": {"relaxations by the learned potential": 264, "constitutions ranked by DFT": 8, "forms that DFT began to relax": 6}, "other_forms": [{"form": "[Cu(H₂O)₅]²⁺", "spin": "doublet", "shape": "square pyramidal", "donors": {"H₂O": 5}, "free_energy_above_it_with_no_outer_waters_kJ_per_mol": {"ωB97M-V": 5.5, "PBE0-D3(BJ)": 2.9, "r²SCAN-D4": 5.8, "LC-ωPBE-D3(BJ)": -0.2}}, {"form": "[Cu(H₂O)₄]²⁺", "spin": "doublet", "shape": "square planar", "donors": {"H₂O": 4}, "free_energy_above_it_with_no_outer_waters_kJ_per_mol": {"ωB97M-V": 33.1, "PBE0-D3(BJ)": 29.0, "r²SCAN-D4": 35.6, "LC-ωPBE-D3(BJ)": 23.6}}], "its_clusters_with_outer_waters": [{"hydrogen_bonds_given_to_the_outer_waters": 12, "hydrogen_bonds_taken_from_them": 5, "ωB97M-V_charge_on_them_e": 0.58, "B3LYP-D4_bonds_to_the_centre_Å": {"H₂O": [2.018, 2.023, 2.03, 2.035, 2.403, 2.435]}, "ωB97M-V_chemical_potential_less_that_with_no_outer_waters_kJ_per_mol": -25.5}, {"hydrogen_bonds_given_to_the_outer_waters": 12, "hydrogen_bonds_taken_from_them": 4, "ωB97M-V_charge_on_them_e": 0.6, "B3LYP-D4_bonds_to_the_centre_Å": {"H₂O": [1.963, 1.994, 2.066, 2.082, 2.33, 2.508]}, "ωB97M-V_chemical_potential_less_that_with_no_outer_waters_kJ_per_mol": -27.8}, {"hydrogen_bonds_given_to_the_outer_waters": 12, "hydrogen_bonds_taken_from_them": 4, "ωB97M-V_charge_on_them_e": 0.62, "B3LYP-D4_bonds_to_the_centre_Å": {"H₂O": [2.004, 2.019, 2.022, 2.033, 2.425, 2.428]}, "ωB97M-V_chemical_potential_less_that_with_no_outer_waters_kJ_per_mol": -25.9}]}, {"species": "C₃H₃N₂⁻", "spin": "singlet", "ωB97M-V_most_negative_donor's_charge_e": -0.42, "ωB97M-V_levels_eV": {"highest filled": -8.296, "lowest empty": 1.529}, "ωB97M-V_dipole_D": 5.04, "ωB97M-V_SMD_solvation_energy_kJ_per_mol": -266.8, "B3LYP-D4_zero_point_energy_kJ_per_mol": 150.2, "symmetry_number": 2, "searched": {"relaxations by the learned potential": 132, "constitutions ranked by DFT": 1, "forms that DFT began to relax": 1}, "its_clusters_with_outer_waters": [{"hydrogen_bonds_given_to_the_outer_waters": 0, "hydrogen_bonds_taken_from_them": 4, "ωB97M-V_charge_on_them_e": -0.35, "ωB97M-V_chemical_potential_less_that_with_no_outer_waters_kJ_per_mol": -16.6}, {"hydrogen_bonds_given_to_the_outer_waters": 0, "hydrogen_bonds_taken_from_them": 4, "ωB97M-V_charge_on_them_e": -0.35, "ωB97M-V_chemical_potential_less_that_with_no_outer_waters_kJ_per_mol": -19.3}, {"hydrogen_bonds_given_to_the_outer_waters": 0, "hydrogen_bonds_taken_from_them": 4, "ωB97M-V_charge_on_them_e": -0.35, "ωB97M-V_chemical_potential_less_that_with_no_outer_waters_kJ_per_mol": -20.1}]}, {"species": "[Cu(C₃H₄N₂)(OH)(H₂O)₃]⁺", "spin": "doublet", "spins_tried": ["doublet"], "ωB97M-V_⟨S²⟩": 0.752, "coordination_number": 5, "shape": "square pyramidal", "opposite_each_other": ["H₂O and OH", "H₂O and ring N of C₃H₄N₂"], "bonds_to_the_centre": [{"donor": "ring N of C₃H₄N₂", "B3LYP-D4_lengths_Å": [2.0], "ωB97M-V_bond_orders": [0.25]}, {"donor": "OH", "B3LYP-D4_lengths_Å": [1.911], "ωB97M-V_bond_orders": [0.34]}, {"donor": "H₂O", "B3LYP-D4_lengths_Å": [2.061, 2.062, 2.339], "ωB97M-V_bond_orders": [0.15, 0.14, 0.06]}], "ωB97M-V_charges_e": {"Cu": 1.4, "C₃H₄N₂": 0.12, "H₂O, on average": 0.07, "OH": -0.74}, "ωB97M-V_spin_on_the_centre": 0.72, "the_ligands'_movable_protons_are_on": {"ring N": 1}, "most_positive_proton": {"on": "O", "ωB97M-V_charge_e": 0.439, "B3LYP-D4_bond_length_Å": 0.972}, "ωB97M-V_levels_eV": {"highest filled": -9.78, "lowest empty": -0.361}, "ωB97M-V_dipole_D": 6.24, "ωB97M-V_SMD_solvation_energy_kJ_per_mol": -297.3, "B3LYP-D4_zero_point_energy_kJ_per_mol": 419.1, "symmetry_number": 0.5, "searched": {"relaxations by the learned potential": 528, "constitutions ranked by DFT": 50, "forms that DFT began to relax": 11}, "other_forms": [{"form": "[Cu(C₃H₄N₂)(OH)(H₂O)₄]⁺", "spin": "doublet", "shape": "octahedral", "donors": {"ring N of C₃H₄N₂": 1, "H₂O": 4, "OH": 1}, "the_ligands'_movable_protons_are_on": {"ring N": 1}, "free_energy_above_it_with_no_outer_waters_kJ_per_mol": {"ωB97M-V": 6.6, "PBE0-D3(BJ)": 9.7, "r²SCAN-D4": 7.6, "LC-ωPBE-D3(BJ)": 12.5}}, {"form": "[Cu(C₃H₄N₂)(OH)(H₂O)₂]⁺", "spin": "doublet", "shape": "square planar", "donors": {"ring N of C₃H₄N₂": 1, "H₂O": 2, "OH": 1}, "the_ligands'_movable_protons_are_on": {"ring N": 1}, "free_energy_above_it_with_no_outer_waters_kJ_per_mol": {"ωB97M-V": 5.1, "PBE0-D3(BJ)": 2.8, "r²SCAN-D4": 6.3, "LC-ωPBE-D3(BJ)": 0.6}}], "B3LYP-D4_harmonic_wavenumbers_cm⁻¹": "30 42 57 96 96 105 122 140 161 168 187 190 198 214 235 292 311 330 357 392 478 487 508 617 632 653 661 742 778 887 893 924 932 952 1045 1068 1129 1210 1278 1400 1440 1515 1554 1582 1591 1593 3262 3271 3281 3453 3739 3744 3762 3811 3814 3818 3838", "B3LYP-D4_atoms_Å": "Cu 0.000 0.000 0.000; C 3.909 -0.701 -0.996; C 3.820 -1.820 -0.172; C 2.506 -1.799 0.329; N 1.852 -0.738 -0.160; N 2.712 -0.088 -0.957; H 4.725 -0.305 -1.597; H 4.598 -2.551 0.036; H 2.009 -2.489 1.008; O -1.148 -1.537 -1.338; O -1.785 0.902 0.498; O 0.444 1.299 -1.330; O -0.363 -1.284 1.572; H -1.264 -1.219 1.929; H -1.758 1.371 1.349; H -0.625 -2.349 -1.428; H -0.063 2.112 -1.194; H 0.228 -1.168 2.334; H 2.357 0.755 -1.424; H -2.076 1.565 -0.151; H -1.214 -1.190 -2.242", "its_clusters_with_outer_waters": [{"hydrogen_bonds_given_to_the_outer_waters": 7, "hydrogen_bonds_taken_from_them": 3, "ωB97M-V_charge_on_them_e": 0.18, "B3LYP-D4_bonds_to_the_centre_Å": {"ring N of C₃H₄N₂": [2.002], "OH": [1.944], "H₂O": [2.023, 2.035, 2.353]}, "ωB97M-V_chemical_potential_less_that_with_no_outer_waters_kJ_per_mol": -30.6}], "the_first_cluster's_B3LYP-D4_atoms_Å": "Cu 0.000 0.000 0.000; C 3.096 -2.179 -1.653; C 2.694 -3.169 -0.760; C 1.617 -2.603 -0.055; N 1.386 -1.359 -0.491; N 2.287 -1.121 -1.455; H 3.884 -2.150 -2.401; H 3.121 -4.160 -0.637; H 1.004 -3.027 0.736; O -1.797 -1.095 -1.053; O -1.082 1.523 0.776; O 0.634 1.136 -1.445; O -0.392 -1.063 1.690; H -1.189 -0.706 2.145; H -1.854 1.202 1.298; H -1.337 -1.816 -1.540; H 0.035 1.899 -1.524; H 0.381 -0.971 2.316; H 2.276 -0.222 -1.933; H -1.398 2.156 0.077; H -2.170 -0.556 -1.789; O -3.859 -1.709 0.618; H -4.685 -1.498 0.158; H -3.142 -1.550 -0.048; O 0.093 -0.106 -3.724; H 0.690 0.209 -4.438; H 0.341 0.392 -2.889; O 3.714 0.098 1.460; H 3.380 0.788 0.830; H 4.006 -0.636 0.898; O -0.470 -2.642 -2.956; H 0.300 -3.201 -2.776; H -0.115 -1.779 -3.293; O 2.832 2.054 -0.235; H 2.589 2.845 0.270; H 1.991 1.769 -0.700; O -3.700 2.421 -2.812; H -3.398 1.522 -3.095; H -4.491 2.267 -2.273; O -2.802 0.101 2.316; H -3.347 -0.533 1.780; H -3.291 0.280 3.132; O 1.811 -0.843 3.165; H 2.500 -0.474 2.552; H 1.761 -0.216 3.902; O -2.604 0.038 -3.474; H -2.900 -0.843 -3.798; H -1.642 0.075 -3.702; O -1.558 3.122 -1.301; H -2.369 2.925 -1.840; H -1.552 4.082 -1.167; O -2.957 -2.642 -4.206; H -3.605 -3.125 -3.670; H -2.089 -2.827 -3.782; O 1.762 0.727 -5.791; H 1.553 1.624 -6.096; H 2.695 0.773 -5.528"}], "run_times": ["a search by a learned potential (OrbMol-v2, with a cheap continuum), with single points by B3LYP-D4 in C-PCM water in PySCF, 4 runs (3 to 24 atoms): 18 to 790 s each on 8 vCPUs (AMD EPYC).", "relaxation of the likeliest forms by B3LYP-D4 in C-PCM water, in PySCF, 2 runs (19 to 21 atoms): 265 to 597 s each on 8 vCPUs (AMD EPYC).", "a search by a learned potential (OrbMol-v2, with a cheap continuum), with single points and forces by B3LYP-D4 in C-PCM water in PySCF, 3 runs (19 to 24 atoms): 230 to 870 s each on 8 vCPUs (AMD EPYC).", "relaxation of the likeliest forms by B3LYP-D4 in C-PCM water, in PySCF, 2 runs (3 to 8 atoms): 17 to 24 s each on 4 vCPUs (AMD EPYC).", "vibrations by B3LYP-D4 in C-PCM water, in PySCF, 2 runs (3 to 8 atoms): 5 to 60 s each on 4 vCPUs (AMD EPYC).", "def2-TZVPD single points in PySCF, in four functionals in SMD water, and in ωB97M-V also in C-PCM and a vacuum, 12 runs (3 to 24 atoms): 11 to 1,038 s each on 4 vCPUs (AMD EPYC, Intel Xeon).", "vibrations by B3LYP-D4 in C-PCM water, in PySCF, 7 runs (13 to 24 atoms): 98 to 797 s each on 16 vCPUs (AMD EPYC, Intel Xeon).", "a search of outer waters by a learned potential (OrbMol-v2, with a cheap continuum), 8 runs (44 to 60 atoms): 581 to 1,323 s each on 32 vCPUs (AMD EPYC, Intel Xeon).", "relaxation with outer waters by B3LYP-D4 in C-PCM water, in PySCF, 7 runs (44 to 57 atoms): 412 to 1,483 s each on 16 vCPUs (AMD EPYC, Intel Xeon).", "vibrations with outer waters by B3LYP-D4 in C-PCM water, in PySCF, 16 runs (44 to 57 atoms): 1,230 to 2,646 s each on 32 vCPUs (AMD EPYC, Intel Xeon).", "def2-TZVPD single points in PySCF, in three functionals in SMD water, 6 runs (44 to 55 atoms): 518 to 1,498 s each on 16 vCPUs (AMD EPYC).", "relaxation of the likeliest forms by B3LYP-D4 in C-PCM water, in PySCF, 2 runs (24 atoms): 518 to 1,366 s each on 16 vCPUs (AMD EPYC, Intel Xeon).", "relaxation with outer waters by B3LYP-D4 in C-PCM water, in PySCF (60 atoms): 1,740 s on 32 vCPUs (AMD EPYC).", "def2-TZVPD single points in PySCF, in three functionals in SMD water, 2 runs (57 to 60 atoms): 1,164 to 1,196 s each on 32 vCPUs (AMD EPYC)."]}